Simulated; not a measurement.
{"film": "amorphous In–Ga–Zn oxide (In:Ga:Zn = 10:1:1)", "defect": "one N in place of an O", "series": "N atoms in place of O in amorphous In–Ga–Zn oxide (In:Ga:Zn = 10:1:1), from site to site", "method": "Plane-wave PAW DFT in our DFT code, at the one k-point (¼, ¼, ¼) and at the film's own fixed lattice. r²SCAN found the structures, with the middle of a smooth cutoff at 330 eV in the searches and then at 540 eV. HSE06, DD-PBE0 and HISS are single points at those structures, at 510 eV. DD-PBE0 has 1/ε∞ = 0.25 of exact exchange, by the film's calculated ε∞, and HISS is a double range-separated hybrid. An even number of electrons was relaxed without spin, and then tested for a lower magnetic state in r²SCAN, but not in the hybrids. \"HSE06, relaxed\" is no single point, but has each structure converged again in HSE06. At each charge DFT relaxed starting structures about the site. Where a first round of those gave a form of the wanted sort, with an even number of electrons, a learned potential proposed more. The lowest form of that sort was taken, which needn't be the lowest in the cell. Where hops were searched, it then settled, step by step, into any lower minimum that it reaches with its charge kept, either over less than 0.2 eV or, if that minimum is no hop away, by a way no higher than its lowest hop. The film wasn't annealed about it. At −1 it's the ion N³⁻ at the chosen O's site, or within 2.5 Å of it. At 0 that N has one hole, and at +1 it's bonded to a neighbouring O, wherever the two then lie. A lone N with two holes, or one that is bonded to several O, wasn't searched. A single hole counts as trapped if two atoms have at least 0.45 of its spin in r²SCAN, by Hirshfeld's moments. r²SCAN tends to spread a hole, and to distort the film too little about it. It may find none where a hybrid would, and the hybrids' single points may bind one too weakly. That, or a missed form, would make the correlation energy U too low. A formation energy has the Fermi level at the same method's conduction edge, counts N from ½N₂ and O from ½O₂ at rest, and has Kumagai and Oba's correction for a charge's images. A level (q/q′) is the Fermi level at which those charges' lowest forms tie. Unless they say otherwise, levels are counted from the same method's conduction edge in the perfect cell, with its atoms at rest, so a positive one is in the band. The valence edge is that cell's highest filled level, and a level under it means that the holes would rather be in the band. Two charges' forms may lie at different places, and what is calculated from both then includes the energy of that move. The edges are from a 2×2×2 mesh through Γ. Electrons that spread over more than a quarter of the atoms are the band's, and give no value. Atoms' charges and spins, lengths and harmonic wavenumbers are r²SCAN's, the last with all but the defect's own atoms held. A free energy adds the ideal gases, those atoms' modes and an O₂'s spin states, less the chosen O's three modes for each O of the film that those atoms include or replace, and no other change in the film's vibrations or edges. To see whether the glass itself had relaxed, each of r²SCAN's forms was undone and relaxed, which can miss a gain. A form one hop away wasn't, and may include one. It's the end of a hop that was recorded, and others may end lower. In, Ga and Zn count as bonded to O, F or N within 2.65, 2.35 and 2.5 Å, and to Cl within 0.35 more. Two anions are bonded within 2.1 Å, or 2.3 with Cl. A metal's count of O leaves out an added O₂. Its bond to O is broken or made if it passes that length by 0.15 Å on both sides. Coordinates are in Å from the middle of the defect's anions, or from the O that has most of a lone hole, as are a form's distances to the chosen site and to other forms. The film's change leaves out any atom that is added or taken out, with its bonds.", "film's_making": "The film is modelled by 7 cubic, periodic and stoichiometric cells of 177 atoms, with no surface and no hydrogen of their own. A learned potential cooled each from a melt, at 30 K/ps from 1,900 to 700 K, at no pressure. Most compositions were cooled more slowly, but those like this one then tend to crystallise. 1 more of this film's cells was dropped for beginning to crystallise. r²SCAN relaxed the cells to zero pressure, though a cube keeps a shear stress of about 1 GPa, and aged them: it put a vacancy (neutral, and +2) or a proton at each O, or a hydride beside each metal atom, relaxed, undid that and relaxed again, and kept any form that was over 0.04 eV lower with no O–O or metal–metal bond. A wider search can still find lower ones. A sputtered or ALD film isn't made so, and its structure may differ.", "known_errors": "At 30 sites of ten such defects in three compositions, r²SCAN's search was repeated with up to twice the starts and other random shakes. Of their 55 forms, 51 kept their energy within 0.05 eV. The other four differed by 0.3 to 0.5 eV (20 to 35% of r²SCAN's mean gap), two each way, so a search can miss a lower form. In cells four times as large, relaxed again in r²SCAN at the lower cutoff and with no new search, 55 formation energies moved by 0.13 eV, and 39 levels by 0.12 (root mean squares; both about 9% of that gap). Those of charged added O, of two holes and of two trapped electrons moved by up to 0.5. At the same structures, 16 r²SCAN levels differed in VASP by 0.04 eV, and 47 formation energies by 0.08 (root mean squares; 3 and 6% of that gap). From each method's conduction edge, 27 two-electron levels of added O, and of N, F or Cl in an O's place, lay on average 0.60 eV higher in r²SCAN than in the RPA with G₀W₀'s edge, and 0.42 higher in HSE06 (20 and 14% of G₀W₀'s gap). DD-PBE0's and HISS's differed from the RPA's by 2 and 4% of it (root mean squares).", "lab_check": "No energy or level of this defect in an amorphous film was compared with a measurement, so those and their trends with composition are unchecked. In crystals, the enthalpies of making Zn₃N₂, GaN and InN from their metals' oxides and N₂, with O₂ given off, were compared with measured ones, at 298 K and with r²SCAN's harmonic modes. HSE06's were 8% too low (0.39 eV for each N; a root mean square), which misses our bar of 0.2 eV, DD-PBE0's 8%, r²SCAN's 6% and HISS's 3%. HSE06's changes between metals were off by 22% of the measured changes, within our bar of 50%. In crystalline ZnO, the (0/−1) level's depth under the conduction edge was compared with a measured optical threshold. HSE06's was 45% too shallow (0.95 eV), which misses our bar of 0.3 eV, r²SCAN's 72%, DD-PBE0's 30% and HISS's 27%, though a threshold can overstate a level's depth. There HSE06 puts most of the neutral form's hole on N, as is observed. The level's change between oxides is unchecked. HSE06's gap of amorphous InGaZnO₄ is 21% under measured ones, and DD-PBE0's and HISS's are 8 to 9% over.", "cell": {"atoms": "In60 Ga6 Zn6 O105", "side_Å": 13.34, "film's_density_g/cm³": 6.57}, "site": "cell 1, site 130 (In3), an O that was chosen at random, apart from its cell's others", "that_O_in_the_perfect_film": {"its_metals_(and_how_many_O_each_has)": "In at 2.09 Å (5 O), In at 2.15 Å (5 O), In at 2.18 Å (6 O)", "Bader_charge_e": -1.28, "electron's_potential_energy_over_the_mean_at_O_eV": 0.04, "atoms_within_3.5_Å_of_it_xyz": "O 0.00 0.00 0.00; In 2.04 -0.12 -0.44; In -0.79 -1.90 0.63; In -0.28 2.16 -0.07; O 1.67 2.01 -0.94; In -1.88 -0.08 -2.14; O -2.50 -1.36 -0.49; O -0.15 -1.01 -2.74; O 2.35 -1.34 1.37; O -1.31 1.99 -2.10; O -0.67 -1.67 2.68; Zn 0.62 -2.56 -1.89; O -2.29 2.24 0.51; Zn 1.19 -0.96 2.93; O 0.58 -3.40 -0.15"}, "cell's_gap_eV": {"r²SCAN": 1.03, "HSE06": 2.08, "DD-PBE0": 2.76, "HISS": 2.98, "HSE06, relaxed": 2.15}, "calculated_static_permittivity_in_the_correction": 14.6, "charges": [{"charge": "+1", "starting_structures": "33", "it_is": "N bonded to an O", "bonds": ["O–N at 1.555 Å"], "its_anions": [{"atom": "O", "its_metals_(and_how_many_O_each_has)": "Zn at 2.03 Å (4 O), In at 2.11 Å (5 O)", "Bader_charge_e": -0.89}, {"atom": "N", "its_metals_(and_how_many_O_each_has)": "In at 2.12 Å (5 O), In at 2.18 Å (4 O), In at 2.36 Å (5 O)", "Bader_charge_e": -0.88}], "from_the_chosen_site_Å": 1.18, "film's_change": {"furthest_move": "O by 0.98 Å", "move_over_0.5_Å": "1 O", "bonds_broken": "1 In–O"}, "atoms_within_3.5_Å_xyz": "O -0.10 -0.26 -0.73; N 0.10 0.26 0.73; In -2.08 0.41 -0.97; Zn 0.76 -2.10 -0.75; In 2.22 0.34 0.71; In -0.74 -1.49 1.72; In -0.24 2.59 0.91; O -2.54 -0.91 0.69; O -1.31 2.42 -1.04; O 2.61 -1.49 -0.42; O 1.75 2.53 0.16; O 0.67 -3.00 0.94", "its_own_atoms'_wavenumbers_cm⁻¹": [720, 594, 524, 471, 283, 207], "highest_filled_Kohn–Sham_level,_where_it's_over_the_valence_edge_and_lies_at_the_defect,_from_the_conduction_edge_eV": {"HSE06, relaxed": -1.87}, "formation_energy_eV": {"r²SCAN": 5.09, "HSE06": 5.11, "DD-PBE0": 5.43, "HISS": 5.76, "HSE06, relaxed": 5.13}, "of_which_the_images'_correction_in_r²SCAN_eV": 0.09, "to_add_for_a_free_energy_eV": {"against": "1 bar of N₂ and 0.2 bar of O₂", "100 °C": -0.04}}, {"charge": "0", "starting_structures": "7, of which 1 shared their charge with a band, or had no bond to hold it", "its_anions": [{"atom": "N", "its_metals_(and_how_many_O_each_has)": "In at 2.12 Å (4 O), In at 2.18 Å (4 O), In at 2.22 Å (5 O)", "Bader_charge_e": -1.1, "spin": 0.81}], "atoms_with_at_least_0.1_of_the_hole's_spin": [{"atom": "N", "its_metals_(and_how_many_O_each_has)": "In at 2.12 Å (4 O), In at 2.18 Å (4 O), In at 2.22 Å (5 O)", "Bader_charge_e": -1.1, "spin": 0.81, "is_the_defect's_own_atom": true}], "from_the_chosen_site_Å": 0.06, "film's_change": {"furthest_move": "O by 0.08 Å"}, "atoms_within_3.5_Å_xyz": "N 0.00 0.00 0.00; In 2.06 -0.11 -0.49; In -0.83 -1.92 0.58; In -0.31 2.20 -0.14; O 1.66 2.08 -1.00; O -0.19 -0.96 -2.71; O -2.56 -1.35 -0.54; In -1.98 -0.06 -2.20; O 2.36 -1.34 1.36; O -0.69 -1.67 2.65; O -1.35 1.99 -2.16; Zn 0.61 -2.54 -1.91; Zn 1.17 -0.97 2.89; O -2.33 2.34 0.45; O 0.56 -3.42 -0.19", "formation_energy_eV": {"r²SCAN": 4.52, "HSE06": 4.52, "DD-PBE0": 4.53, "HISS": 4.59, "HSE06, relaxed": 4.52}}, {"charge": "−1", "starting_structures": "24", "it_is": "a nitride ion", "its_anions": [{"atom": "N", "its_metals_(and_how_many_O_each_has)": "In at 2.11 Å (4 O), In at 2.13 Å (4 O), In at 2.16 Å (5 O), In at 2.38 Å (5 O)", "Bader_charge_e": -1.5}], "from_the_chosen_site_Å": 0.24, "film's_change": {"furthest_move": "In by 0.22 Å"}, "atoms_within_3.5_Å_xyz": "N 0.00 0.00 0.00; In 2.09 -0.12 -0.31; In -0.65 -1.86 0.83; In -0.14 2.15 0.16; In -1.59 -0.05 -1.78; O -2.45 -1.44 -0.27; O -0.04 -1.09 -2.65; O 1.82 2.11 -0.74; O -1.23 2.07 -1.88; Zn 0.75 -2.57 -1.70; O 2.47 -1.32 1.57; O -2.16 2.37 0.76; O -0.53 -1.71 2.91; O 0.72 -3.41 0.04", "its_own_atoms'_wavenumbers_cm⁻¹": [631, 527, 342], "highest_filled_Kohn–Sham_level,_where_it's_over_the_valence_edge_and_lies_at_the_defect,_from_the_conduction_edge_eV": {"r²SCAN": -0.44, "HSE06": -1.22, "DD-PBE0": -1.89, "HISS": -1.96, "HSE06, relaxed": -1.29}, "formation_energy_eV": {"r²SCAN": 4.47, "HSE06": 4.29, "DD-PBE0": 4.0, "HISS": 4.14, "HSE06, relaxed": 4.24}, "of_which_the_images'_correction_in_r²SCAN_eV": 0.1, "to_add_for_a_free_energy_eV": {"against": "1 bar of N₂ and 0.2 bar of O₂", "100 °C": -0.05}}], "between_the_charges'_forms_in_r²SCAN_Å": {"+1 and 0": 1.2, "+1 and −1": 1.0, "0 and −1": 0.3}, "levels_from_the_conduction_edge_eV": {"(+1/−1)": {"r²SCAN": -0.31, "HSE06": -0.41, "DD-PBE0": -0.71, "HISS": -0.81, "HSE06, relaxed": -0.44}, "(+1/0)": {"r²SCAN": -0.57, "HSE06": -0.58, "DD-PBE0": -0.9, "HISS": -1.17, "HSE06, relaxed": -0.61}, "(0/−1)": {"r²SCAN": -0.05, "HSE06": -0.24, "DD-PBE0": -0.53, "HISS": -0.45, "HSE06, relaxed": -0.28}}, "those_levels_over_the_valence_edge_eV": {"(+1/−1)": {"r²SCAN": 0.72, "HSE06": 1.67, "DD-PBE0": 2.05, "HISS": 2.17, "HSE06, relaxed": 1.7}, "(+1/0)": {"r²SCAN": 0.46, "HSE06": 1.49, "DD-PBE0": 1.87, "HISS": 1.81, "HSE06, relaxed": 1.54}, "(0/−1)": {"r²SCAN": 0.98, "HSE06": 1.84, "DD-PBE0": 2.24, "HISS": 2.53, "HSE06, relaxed": 1.87}}, "correlation_energy_U,_the_second_electron's_level_less_the_first's_eV": {"r²SCAN": 0.52, "HSE06": 0.35, "DD-PBE0": 0.37, "HISS": 0.71, "HSE06, relaxed": 0.33}, "stablest_of_these_charges_at_the_conduction_edge,_before_any_hop": {"r²SCAN": "−1", "HSE06": "−1", "DD-PBE0": "−1", "HISS": "−1", "HSE06, relaxed": "−1"}, "those_methods_agree_on_it": true, "formation_energy_of_this_site's_bare_vacancy,_before_any_settling_elsewhere,_by_charge_eV": {"+2": {"r²SCAN": 2.94, "HSE06": 2.96, "DD-PBE0": 3.58, "HISS": 3.99, "HSE06, relaxed": 3.03}, "0": {"r²SCAN": 3.56, "HSE06": 3.35, "DD-PBE0": 3.38, "HISS": 3.85, "HSE06, relaxed": 3.34}}, "energy_of_filling_it_from_½N₂,_with_electrons_at_the_conduction_edge_eV": {"from charge 0 to −1": {"r²SCAN": 0.91, "HSE06": 0.94, "DD-PBE0": 0.62, "HISS": 0.29, "HSE06, relaxed": 0.9}, "from charge +2 to −1": {"r²SCAN": 1.53, "HSE06": 1.33, "DD-PBE0": 0.42, "HISS": 0.15, "HSE06, relaxed": 1.22}}, "note_on_the_runs": "A run of rough relaxations has up to four, with the time of all and the steps of the longest.", "run_times": ["rough r²SCAN relaxations of a search, in our DFT code, 26 runs (177 atoms): 85 to 1,272 s each on 4 vCPUs (AMD EPYC, Intel Xeon).", "relaxations with a learned potential, and not DFT, 2 runs (177 atoms): 6 s each on one shared H100.", "r²SCAN relaxation and single point, in our DFT code, 3 runs (177 atoms): 224 to 548 s each on 8 vCPUs (AMD EPYC, AMD EPYC 9755).", "single points in HSE06, DD-PBE0, HISS, with the search for lower states, in our DFT code, 3 runs (177 atoms): 43 to 115 s each on one H100.", "HSE06 relaxation and single point, in our DFT code, 3 runs (177 atoms): 24 to 55 s each on one H100.", "r²SCAN force constants by finite differences, in our DFT code, 3 runs (177 atoms): 342 to 721 s each on 8 vCPUs (AMD EPYC, AMD EPYC 9755).", "the molecule N₂ in each method, with its modes, in our DFT code (2 atoms): 176 s on 8 vCPUs (AMD EPYC 9755).", "the molecule O₂ in each method, in our DFT code (2 atoms): 82 s on one H200.", "rough r²SCAN relaxations of a search, in our DFT code (177 atoms): 66 s on 8 vCPUs (AMD EPYC).", "r²SCAN relaxation and single point, in our DFT code (177 atoms): 14 s on one H200.", "single points in HSE06, DD-PBE0, HISS, with the search for lower states, in our DFT code (177 atoms): 46 s on one H200.", "HSE06 relaxation and single point, in our DFT code (177 atoms): 21 s on one H200.", "single points in r²SCAN, HSE06, DD-PBE0, HISS, with the search for lower states, in our DFT code (177 atoms): 138 s on one H200.", "single points in HSE06, with the search for lower states, in our DFT code (177 atoms): 45 s on one H200."]}